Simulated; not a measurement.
{"formula": "Y2Co2Zn", "space_group": "Immm", "property": "electric field gradients and quadrupole couplings", "method": {"name": "r²SCAN", "program": "dft", "known_error": "In our tests on 74 crystals, none a known magnet or with a U, 83 quadrupole couplings lay typically 10% from the measured ones, but small ones can be far off, and in four salts with nearly degenerate d orbitals Fe's Mössbauer splittings were mostly 1.6 to 3 times too large."}, "notes": ["The gradients are for atoms at rest. Vzz is the tensor's principal value of largest size. A coupling is the size of eQVzz/h, for the isotope's tabulated quadrupole moment Q (Stone, IAEA, INDC(NDS)-0833, 2021).", "The gradients are those of the magnetic state, whose order, uneven filling of the orbitals or slight distortion can give a site a gradient or an asymmetry that the structure's symmetry forbids. Where it makes a site's atoms differ, the largest is given. An NQR line leaves out the hyperfine field of that order, which would split it.", "The remaining notes are on the crystal's structure and ground state.", "r²SCAN puts the magnetic metals Cr, Fe and Co too low in energy beside many of their compounds, so one that has been made can seem unstable, most of all where that element is among its competing phases.", "r²SCAN can give a metal moments that are too large, or that the real one lacks, and can choose the wrong order."], "caution": "Some of these results are doubtful; see the notes after them.", "values": {"sites": {"Y": {"Vzz_1e21_V_per_m2": 7.19, "asymmetry": 0.71}, "Co": {"Vzz_1e21_V_per_m2": -3.43, "asymmetry": 0.65, "Vzz_axis": "along a", "isotope": "59Co", "quadrupole_coupling_size_MHz": 34.9, "highest_NQR_line_MHz": 7.14}, "Zn": {"Vzz_1e21_V_per_m2": -6.55, "asymmetry": 0.68, "isotope": "67Zn", "quadrupole_coupling_size_MHz": 19.3, "highest_NQR_line_MHz": 5.39}}}, "structure": {"cell": {"a": 4.35, "b": 4.923, "c": 8.695}, "sites": [["Y", "4i", 0, 0, 0.3062], ["Co", "4g", 0, 0.2591, 0], ["Zn", "2b", 0, 0.5, 0.5]], "relaxed_in": "r²SCAN", "starting_structure": "a calculated one, made by putting other elements into a structure from the Materials Project or the Crystallography Open Database and relaxing it with the learned potential PET-OMat"}, "ground_state": {"method": "r²SCAN", "program": "dft", "energy_above_hull_meV_per_atom": 55, "magnetic_order": "ferromagnetic"}, "notes_on_the_results": {"notes": ["By Löwdin's projections, Co's d orbitals hold 7.88 electrons, and dxy + dx²−y² − (dxz + dyz)/2 − dz² is −0.12, with z along the axis of Vzz. These counts move charge from anions to cations, so they compare only between sites with like neighbours, and to about 0.03 electron. A positive imbalance makes Vzz more positive, but uneven p orbitals, which aren't counted, often outweigh it.", "At Y and Zn, a coarser mesh of k-points may change the gradient by up to a quarter, or by 0.04 × 10²¹ V/m² where it is small."]}, "run_times": {"this_property": ["r²SCAN single point with electric field gradients, 2 runs (5 atoms, spin-polarised): 22 s (2,025 k-points) and 30 s (4,320 k-points) on 16 vCPUs (AMD EPYC).", "r²SCAN single point (5 atoms, 960 k-points, spin-polarised): 1.9 min on 4 vCPUs (Intel Xeon).", "Together these used 21 vCPU-minutes."]}}